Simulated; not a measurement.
{"formula": "BaNi2P4", "space_group": "I4/mmm", "property": "core-level binding energy in X-ray photoemission", "of": {"line": "Ni 2p3/2"}, "method": {"name": "HSE06 without the valence electrons' spin–orbit coupling, with a core electron lifted to the Fermi level on one atom in a supercell of 28 atoms, and the valence electrons relaxed (ΔSCF)", "program": "dft", "known_error": "In our tests without moments, this calculation in HSE06 put 15 measured lines of elements past Ti too low by 0.4 to 2.8 eV, so only differences between one element's crystals should be set against measurements."}, "notes": ["The energies are the calculation's own, with no measured line to set their scale. In the supercell, the DFT code's search for a lower state of the electrons was off. Satellites, vibrations and surfaces are left out."], "values": {"binding_energy_from_the_fermi_level_eV": 850.66, "counted_from": "the Fermi level"}, "structure": {"cell": {"a": 6.538, "c": 5.744}, "sites": [["Ba", "2a", 0, 0, 0], ["Ni", "4d", 0, 0.5, 0.25], ["P", "8j", 0.257, 0.5, 0]], "relaxed_in": "r²SCAN", "starting_structure": "a calculated one from the Materials Project"}, "ground_state": {"method": "r²SCAN", "program": "dft", "energy_above_hull_meV_per_atom": 0, "magnetic_order": "none"}, "notes_on_the_results": {"notes": ["The same calculation in plain r²SCAN gives 856.18 eV. Part of that difference is the core's own, and alike in all of the element's crystals."]}, "run_times": {"this_property": ["HSE06 single point (7 atoms, 300 k-points): 12 min on 16 vCPUs (AMD EPYC).", "HSE06 ΔSCF core-level binding energy from a ground state and a spin-polarised core-hole run (28 atoms, 75 k-points): 28 min on 16 vCPUs (AMD EPYC).", "r²SCAN single point (7 atoms, 300 k-points): 9 s on 4 vCPUs (Intel Xeon).", "r²SCAN ΔSCF core-level binding energy from a ground state and a spin-polarised core-hole run (28 atoms, 75 k-points): 66 s on 16 vCPUs (AMD EPYC).", "Together these used 11 vCPU-hours."]}}